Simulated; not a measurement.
{"formula": "Ca2CeVO6", "space_group": "P2_1/c", "property": "electric field gradients and quadrupole couplings", "method": {"name": "r²SCAN+U (U = 1 eV on Ce and 1 eV on V)", "program": "dft", "known_error": "In our tests on 74 crystals, none a known magnet or with a U, 83 quadrupole couplings lay typically 10% from the measured ones, but small ones can be far off, and in four salts with nearly degenerate d orbitals Fe's Mössbauer splittings were mostly 1.6 to 3 times too large."}, "notes": ["The gradients are for atoms at rest. Vzz is the tensor's principal value of largest size. A coupling is the size of eQVzz/h, for the isotope's tabulated quadrupole moment Q (Stone, IAEA, INDC(NDS)-0833, 2021). A site's number counts its element's sites in the structure's order.", "Spin–orbit coupling is left out, which can move the gradients at and beside Ce. In our tests it moved some heavy elements' by next to nothing, and Bi's in Bi₂Se₃ by over half.", "The gradients are those of the magnetic state, whose order, uneven filling of the orbitals or slight distortion can give a site a gradient or an asymmetry that the structure's symmetry forbids. Where it makes a site's atoms differ, the largest is given. An NQR line leaves out the hyperfine field of that order, which would split it.", "The remaining notes are on the crystal's structure and ground state.", "r²SCAN+U can choose the wrong magnetic order, or give one to a crystal that really has none.", "A U can give moments to a compound with one d electron that really has none, as it does the metal SrVO₃, and VO₂, whose ions really pair."], "caution": "The crystal's structure or ground state is in some doubt; see the notes after the results.", "values": {"sites": {"Ca": {"Vzz_1e21_V_per_m2": -2.28, "asymmetry": 0.35, "isotope": "43Ca", "quadrupole_coupling_size_MHz": 2.25, "highest_NQR_line_MHz": 0.477}, "Ce": {"Vzz_1e21_V_per_m2": null}, "V": {"Vzz_1e21_V_per_m2": 5.06, "asymmetry": 0.44, "Vzz_axis": "towards a neighbouring O", "isotope": "51V", "quadrupole_coupling_size_MHz": 6.36, "highest_NQR_line_MHz": 1.34}, "O1": {"Vzz_1e21_V_per_m2": 1.36, "asymmetry": 0.36, "isotope": "17O", "quadrupole_coupling_size_MHz": 0.845, "highest_NQR_line_MHz": 0.247}, "O2": {"Vzz_1e21_V_per_m2": -2.44, "asymmetry": 0.61, "isotope": "17O", "quadrupole_coupling_size_MHz": 1.51, "highest_NQR_line_MHz": 0.427}, "O3": {"Vzz_1e21_V_per_m2": 2.5, "asymmetry": 0.79, "isotope": "17O", "quadrupole_coupling_size_MHz": 1.55, "highest_NQR_line_MHz": 0.423}}}, "structure": {"cell": {"a": 5.551, "b": 5.791, "c": 9.683, "beta": 124.97}, "sites": [["Ca", "4e", 0.2652, 0.0546, 0.746], ["Ce", "2a", 0, 0, 0], ["V", "2d", 0.5, 0, 0.5], ["O", "4e", 0.1683, 0.0444, 0.2777], ["O", "4e", 0.2667, 0.6896, 0.0525], ["O", "4e", 0.3809, 0.2165, 0.0661]], "relaxed_in": "r²SCAN+U (U = 1 eV on Ce and 1 eV on V)", "starting_structure": "a calculated one from the Alexandria database"}, "ground_state": {"method": "r²SCAN+U", "program": "dft", "energy_above_hull_meV_per_atom": 99, "magnetic_order": "antiferromagnetic"}, "notes_on_the_results": {"notes": ["In 10²¹ V/m², Vzz comes out as +11.3 (asymmetry 0.27) at Ce. That isn't given as a value, since the f shell may be partly filled, and this calculation can't be relied on for which of its orbitals are filled.", "By Löwdin's projections, V's d orbitals hold 3.12 electrons, and dxy + dx²−y² − (dxz + dyz)/2 − dz² is +0.60, with z along the axis of Vzz. These counts move charge from anions to cations, so they compare only between sites with like neighbours, and to about 0.03 electron. A positive imbalance makes Vzz more positive, but uneven p orbitals, which aren't counted, often outweigh it.", "The remaining notes are on the crystal's structure and ground state.", "The electrons with a U may settle in several states, and this is the lowest that a search found in this cell."]}, "run_times": {"this_property": ["r²SCAN+U single point with electric field gradients (40 atoms, 96 k-points, spin-polarised): 2.3 min on 16 vCPUs (Intel Xeon).", "r²SCAN+U single point (40 atoms, 96 k-points, spin-polarised): 4.2 min on 16 vCPUs (Intel Xeon).", "Together these used 1.7 vCPU-hours."]}}